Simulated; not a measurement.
{"formula": "La13Gd3O24", "space_group": "C2", "property": "electronic permittivity and Born charges", "method": {"name": "HSE06 perturbation theory, with the ions held, on the structure from r²SCAN, in its magnetic order", "program": "dft", "known_error": "In our tests of HSE06 on 15 magnetic insulators, beside four in which it gave no value or didn't finish, the electronic permittivity was typically 6% from the measured one, and no crystal's mean error was much over 10%, except in two compounds of Eu, whose values were 20 and 51% too high."}, "notes": ["The indices and the reflectance, at normal incidence, hold well below the gap and above the vibrations, and the polarisability is by Clausius and Mossotti's relation. A single permittivity is a mean over directions, and the single index and the reflectance follow from the mean electronic permittivity. The principal indices are listed lowest first, and the birefringence is their spread.", "Tensors have x along a and y in the plane of a and b, and a Born tensor is that of the atom at its site's listed position, with a row for each direction of the field. An element's sites are numbered in the structure's order.", "The structure's stability wasn't tested in HSE06.", "The remaining notes are on the crystal's structure and ground state.", "The gap in r²SCAN is typically 20 to 30% too narrow, by our tests.", "r²SCAN can choose the wrong magnetic order, or give one to a crystal that really has none."], "caution": "The crystal's structure or ground state is in some doubt; see the notes after the results.", "values": {"electronic_permittivity": 3.74, "refractive_index": 1.93, "principal_refractive_indices": [1.931, 1.933, 1.934], "birefringence": 0.003, "reflectance_below_the_gap": 0.101, "electronic_polarisability_Å3_per_formula_unit": 81.4, "electronic_permittivity_tensor": [[3.73, 0, 0], [0, 3.74, 0], [0, 0, 3.73]], "born_charges_e": [{"site": "La1", "mean": 3.92, "tensor": [[4.44, 0, -0.12], [0, 3.74, 0], [-0.17, 0, 3.6]]}, {"site": "La2", "mean": 3.91, "tensor": [[3.61, 0, -0.17], [0, 3.73, 0], [-0.12, 0, 4.39]]}, {"site": "La3", "mean": 3.92, "tensor": [[3.57, 0, -0.18], [0, 3.77, 0], [-0.12, 0, 4.42]]}, {"site": "La4", "mean": 4.02, "tensor": [[4.54, 0.04, -0.03], [0.11, 4.06, 0.77], [0.01, 0.76, 3.47]]}, {"site": "La5", "mean": 4.01, "tensor": [[3.46, -0.74, 0.04], [-0.72, 4.05, -0.04], [0, 0, 4.53]]}, {"site": "La6", "mean": 3.92, "tensor": [[3.84, 0.25, -0.03], [0.29, 4.08, -0.33], [-0.03, -0.29, 3.82]]}, {"site": "La7", "mean": 3.92, "tensor": [[3.93, 0.3, 0.13], [0.25, 3.92, 0.26], [0.13, 0.29, 3.91]]}, {"site": "La8", "mean": 3.91, "tensor": [[3.9, 0.28, 0.19], [0.25, 3.85, 0.26], [0.19, 0.29, 3.96]]}, {"site": "Gd1", "mean": 3.7, "tensor": [[4.19, 0, -0.11], [0, 3.5, 0], [-0.16, 0, 3.4]]}, {"site": "Gd2", "mean": 3.69, "tensor": [[3.59, -0.24, -0.09], [-0.27, 3.91, 0.25], [-0.1, 0.19, 3.58]]}, {"site": "O1", "mean": -2.58, "tensor": [[-2.48, 0.37, -0.04], [0.28, -2.82, 0.04], [-0.01, 0.02, -2.44]]}, {"site": "O2", "mean": -2.63, "tensor": [[-2.51, -0.02, 0], [-0.04, -2.88, -0.32], [-0.03, -0.37, -2.51]]}, {"site": "O3", "mean": -2.61, "tensor": [[-2.45, -0.4, -0.03], [-0.38, -2.87, -0.03], [0, 0, -2.5]]}, {"site": "O4", "mean": -2.61, "tensor": [[-2.52, -0.02, 0], [0.02, -2.88, 0.39], [-0.04, 0.42, -2.44]]}, {"site": "O5", "mean": -2.62, "tensor": [[-2.95, 0.11, -0.19], [0.17, -2.48, 0.16], [-0.19, 0.17, -2.43]]}, {"site": "O6", "mean": -2.63, "tensor": [[-2.43, -0.15, -0.2], [-0.14, -2.47, -0.18], [-0.2, -0.13, -2.98]]}, {"site": "O7", "mean": -2.53, "tensor": [[-2.34, 0.09, -0.14], [0.11, -2.38, 0.22], [-0.19, 0.13, -2.87]]}, {"site": "O8", "mean": -2.61, "tensor": [[-2.43, 0.16, 0.18], [0.17, -2.47, -0.15], [0.23, -0.18, -2.92]]}, {"site": "O9", "mean": -2.58, "tensor": [[-2.92, -0.12, -0.19], [-0.19, -2.44, -0.15], [-0.14, -0.12, -2.39]]}, {"site": "O10", "mean": -2.61, "tensor": [[-2.9, 0.2, 0.23], [0.16, -2.49, -0.2], [0.19, -0.18, -2.45]]}, {"site": "O11", "mean": -2.59, "tensor": [[-2.42, -0.18, 0.2], [-0.24, -2.52, 0.19], [0.25, 0.21, -2.84]]}, {"site": "O12", "mean": -2.59, "tensor": [[-2.82, -0.22, 0.26], [-0.2, -2.54, 0.26], [0.21, 0.21, -2.41]]}]}, "structure": {"cell": {"a": 15.914, "b": 11.255, "c": 11.277, "beta": 134.92}, "sites": [["La", "2a", 0, 0, 0], ["La", "2a", 0, 0.4972, 0], ["La", "2b", 0, 0.0515, 0.5], ["La", "4c", 0.0045, 0.7734, 0.7559], ["La", "4c", 0.0058, 0.2796, 0.7512], ["La", "4c", 0.2204, 0.5272, 0.4723], ["La", "4c", 0.2484, 0.2778, 0.7216], ["La", "4c", 0.2492, 0.7745, 0.779], ["Gd", "2b", 0, 0.5575, 0.5], ["Gd", "4c", 0.2199, 0.0256, 0.9707], ["O", "4c", 0.0974, 0.4093, 0.4926], ["O", "4c", 0.1025, 0.6477, 0.2123], ["O", "4c", 0.1031, 0.1473, 0.9883], ["O", "4c", 0.1031, 0.9046, 0.7172], ["O", "4c", 0.1271, 0.1387, 0.4789], ["O", "4c", 0.1279, 0.9152, 0.276], ["O", "4c", 0.1305, 0.6265, 0.7777], ["O", "4c", 0.1327, 0.6741, 0.5146], ["O", "4c", 0.1338, 0.4204, 0.983], ["O", "4c", 0.1382, 0.3761, 0.2618], ["O", "4c", 0.1443, 0.8831, 0.02], ["O", "4c", 0.1459, 0.1674, 0.7699]], "relaxed_in": "r²SCAN", "starting_structure": "a guess, made by putting other elements into another crystal's structure, and relaxing or resizing it with learned potentials"}, "ground_state": {"method": "r²SCAN", "program": "dft", "energy_above_hull_meV_per_atom": 10, "magnetic_order": "ferrimagnetic", "kind_of_order_is_decided_in_this_method": false}, "notes_on_the_results": {"notes": ["The remaining notes are on the crystal's structure and ground state.", "The magnetic order is undecided, since the lowest states are too close to rank with confidence."]}, "run_times": {"this_property": ["HSE06 single point (40 atoms, 4 k-points, spin-polarised): 48 s on 16 vCPUs (AMD EPYC).", "HSE06 DFPT permittivity and Born charges with their ground state (40 atoms, 4 k-points, further k-points of its own for the field's response, spin-polarised): 15 min on 32 vCPUs (Intel Xeon).", "Together these used 8.0 vCPU-hours."]}}